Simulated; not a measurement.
{"material": "NiGe on H-terminated diamond(001)", "family": "contacts to diamond", "design": {"semiconductor": "diamond", "face": "(001)", "contact": "NiGe", "termination": "H"}, "name": "NiGe on H-terminated diamond(001)", "semiconductor": "diamond", "semiconductor_face": "(001)", "contact": "NiGe", "contact_structure": "MnP type", "contact_space_group": "Pnma", "spin": "none, so any magnetic order is left out", "terminating_element": "H", "segregated_element": null, "method": "Periodic cells of alternating semiconductor and contact, each with two interfaces and its own orientation of the contact, which takes the strain. The learned potential PET-MAD chose each cell's endings and arrangement. Our DFT code then relaxed all but the semiconductor's middle in r²SCAN (PAW, 480 eV). A barrier joins r²SCAN's Fermi level to the bulk's HSE06 band edges through the electrostatic potential in that middle, with spin–orbit coupling in the valence edge. It and the interface energy are means of the cell's two interfaces. The interface energy is against the bulk semiconductor and the strained contact, whose strain energy is the learned potential's, at the chemical potentials given, which are in the middle of any range that is left free, and against the pure element for any added atoms. That with no reservoir has each cell at the potentials that favour it least, of those that the two crystals allow. A relaxation has settled once its forces are under 0.12 eV/Å and the next step promises under 0.03 eV, or once they are under 0.35 eV/Å and two steps have gained under 0.03 eV.", "check_against_measurements": {"summary": "This method failed its comparison with measurements on such contacts. Against published hole barriers of 38 contacts on bare or terminated diamond, it was 0.62 eV off (root mean square), and 0.31 eV too high on average. The difference between two contacts or terminations was 0.66 eV off, which ties with the 0.67 eV of predicting none. Compounds and interface energies are unchecked. That comparison came before terminated faces were made to keep their order, and a rerun of most of those cases was no better. The calculated gap is 5.30 eV, against a measured 5.47 (as quoted by Baumann and Nemanich, Journal of Applied Physics 83, 2072, 1998). So these values are this method's, and aren't known to be a real contact's.", "properties": {}}, "notes": ["with one cell, the barrier is that of the arrangement found, and another search could give a different one", "every interface is clean and at 0 K; the search lets the outer 3 to 4 Å of each crystal mix, which for a reactive metal can take up most or all of the contact, as that may be only 11 Å thick", "the search is short and can miss the lowest arrangement, and the barriers have no image lowering or band bending", "the k-mesh is shifted to leave out the zone's centre, so states at a band's very edge aren't sampled; a negative barrier means that the Fermi level lies in the band, and its size is rough", "VASP supplied the band edges' small steps from the k-mesh to the true extrema, and the spin–orbit shift", "each face has one terminating atom for each of its outer atoms, and the search favoured arrangements that keep that layer on it under the contact"], "caution": "Some of these results are doubtful; see the notes after them.", "electron_barrier_eV": 4.89, "hole_barrier_eV": 0.4, "hse06_band_gap_eV": 5.3, "interface_energy_J_per_m2": 1.67, "interface_energy_with_no_reservoir_J_per_m2": 1.75, "values_are": "means over the cells", "cells_without_a_result": 0, "barrier_standard_error_eV": 0.14, "barrier_standard_error_is": "from the 0.14 eV by which such a contact's cells usually scatter", "chemical_potentials_against_the_elements_eV": {"C": 0.0, "Ni": -0.26, "Ge": -0.26}, "cells": [{"contact_face": "(001)", "contact_strains_percent": [-2.7, -5.2], "area_angstrom2": 50.7, "formula": "C176H16Ge26Ni24", "electron_barrier_eV": 4.89, "hole_barrier_eV": 0.4, "interface_energy_J_per_m2": 1.67, "k_mesh": [6, 4, 1], "largest_force_eV_per_angstrom": 0.242, "relaxation_settled": true, "thickest_mixed_layer_angstrom": 0.0, "contact_atoms": 50, "contact_atoms_over_3.6_angstrom_from_the_semiconductors": 50, "structure_from_the_learned_potential": {"lattice_angstrom": [[5.035, 0.0, 0.0], [0.0, 10.071, 0.0], [-0.05, -1.245, 38.026]], "species": ["Ge", "Ge", "Ge", "Ni", "Ni", "Ni", "Ni", "Ni", "Ni", "Ge", "Ge", "Ge", "Ge", "Ge", "H", "H", "H", "H", "H", "H", "H", "H", "C", "C", "C", "C", "C", "C", "C", "C", "C", "C", "C", "C", "C", "C", "C", "C", "C", "C", "C", "C", "C", "C", "C", "C", "C", "C", "C", "C", "C", "C", "C", "C", "C", "C", "C", "C", "C", "C", "C", "C", "C", "C", "C", "C", "C", "C", "C", "C", "C", "C", "C", "C", "C", "C", "C", "C", "C", "C", "C", "C", "C", "C", "C", "C", "C", "C", "C", "C", "C", "C", "C", "C", "C", "C", "C", "C", "C", "C", "C", "C", "C", "C", "C", "C", "C", "C", "C", "C", "C", "C", "C", "C", "C", "C", "C", "C", "C", "C", "C", "C", "C", "C", "C", "C", "C", "C", "C", "C", "C", "C", "C", "C", "C", "C", "C", "C", "C", "C", "C", "C", "C", "C", "C", "C", "C", "C", "C", "C", "C", "C", "C", "C", "C", "C", "C", "C", "C", "C", "C", "C", "C", "C", "C", "C", "C", "C", "C", "C", "C", "C", "C", "C", "C", "C", "C", "C", "C", "C", "C", "C", "C", "C", "C", "C", "C", "C", "C", "C", "C", "C", "C", "C", "C", "C", "C", "C", "H", "H", "H", "H", "H", "H", "H", "H", "Ge", "Ge", "Ge", "Ni", "Ni", "Ni", "Ni", "Ni", "Ni", "Ge", "Ge", "Ge", "Ge", "Ge", "Ge", "Ni", "Ni", "Ni", "Ni", "Ni", "Ni", "Ge", "Ge", "Ge", "Ge", "Ge", "Ge", "Ni", "Ni", "Ni", "Ni", "Ni", "Ni", "Ge", "Ge", "Ge"], "cartesian_positions_angstrom": [[3.029, 5.033, -15.362], [2.814, 8.299, -15.345], [2.82, 1.776, -15.304], [1.408, 10.07, -14.837], [1.461, 6.492, -14.393], [1.474, 3.585, -14.337], [3.93, 10.053, -14.108], [3.994, 6.792, -14.023], [4.011, 3.305, -14.011], [0.479, 1.631, -13.278], [0.494, 8.424, -13.284], [0.198, 5.057, -12.88], [2.699, 5.061, -12.581], [2.214, 10.06, -12.437], [1.248, 1.243, -9.826], [3.789, 1.248, -9.825], [1.249, 8.804, -9.821], [3.808, 8.812, -9.822], [3.8, 6.285, -9.821], [1.24, 3.774, -9.82], [1.254, 6.285, -9.824], [3.808, 3.776, -9.825], [4.232, 1.253, -8.826], [0.814, 1.249, -8.823], [0.818, 8.801, -8.819], [4.233, 6.291, -8.818], [4.237, 8.804, -8.82], [0.817, 6.289, -8.824], [0.813, 3.77, -8.817], [4.235, 3.775, -8.819], [3.879, -0.005, -8.015], [3.877, 2.514, -8.014], [1.167, -0.006, -8.012], [1.164, 2.509, -8.014], [1.169, 5.031, -8.012], [3.877, 7.548, -8.007], [1.172, 7.544, -8.011], [3.875, 5.031, -8.009], [2.523, 7.546, -7.208], [2.523, -0.008, -7.208], [2.518, 2.512, -7.202], [2.521, 5.029, -7.207], [5.041, -0.0, -7.023], [5.04, 2.511, -7.022], [5.043, 7.551, -7.024], [5.041, 5.033, -7.025], [2.523, 8.806, -6.284], [2.519, 1.253, -6.278], [2.516, 3.772, -6.28], [2.521, 6.287, -6.279], [5.04, 8.81, -6.178], [5.039, 3.772, -6.179], [5.034, 1.254, -6.172], [5.034, 6.292, -6.174], [3.765, 1.253, -5.337], [1.28, 8.808, -5.339], [1.271, 1.256, -5.338], [1.273, 3.772, -5.337], [3.764, 3.77, -5.342], [1.276, 6.29, -5.336], [3.766, 8.804, -5.338], [3.761, 6.29, -5.329], [3.763, 2.512, -4.449], [1.271, 7.549, -4.448], [1.271, -0.004, -4.448], [1.272, 2.514, -4.447], [3.765, -0.007, -4.448], [1.275, 5.031, -4.446], [3.764, 7.549, -4.444], [3.762, 5.025, -4.448], [2.518, 7.553, -3.561], [2.518, 0.0, -3.561], [2.518, 2.518, -3.561], [2.518, 5.036, -3.561], [0.0, 7.553, -3.561], [0.0, 0.0, -3.561], [0.0, 2.518, -3.561], [5.036, 5.036, -3.561], [2.518, 8.812, -2.67], [2.518, 1.259, -2.67], [2.518, 3.777, -2.67], [2.518, 6.294, -2.67], [0.0, 8.812, -2.67], [0.0, 1.259, -2.67], [5.036, 3.777, -2.67], [5.036, 6.294, -2.67], [3.777, 6.294, -1.78], [3.777, 8.812, -1.78], [3.777, 1.259, -1.78], [3.777, 3.777, -1.78], [1.259, 6.294, -1.78], [1.259, 8.812, -1.78], [1.259, 1.259, -1.78], [1.259, 3.777, -1.78], [3.777, 7.553, -0.89], [3.777, 10.071, -0.89], [3.777, 2.518, -0.89], [3.777, 5.036, -0.89], [1.259, 7.553, -0.89], [1.259, 10.071, -0.89], [1.259, 2.518, -0.89], [1.259, 5.036, -0.89], [0.0, 5.036, 0.0], [0.0, 7.553, 0.0], [0.0, 0.0, 0.0], [0.0, 2.518, 0.0], [2.518, 5.036, 0.0], [2.518, 7.553, 0.0], [2.518, 0.0, 0.0], [2.518, 2.518, 0.0], [0.0, 6.294, 0.89], [0.0, 8.812, 0.89], [0.0, 1.259, 0.89], [5.036, 3.777, 0.89], [2.518, 6.294, 0.89], [2.518, 8.812, 0.89], [2.518, 1.259, 0.89], [2.518, 3.777, 0.89], [1.259, 3.777, 1.78], [1.259, 6.294, 1.78], [1.259, 8.812, 1.78], [1.259, 1.259, 1.78], [3.777, 3.777, 1.78], [3.777, 6.294, 1.78], [3.777, 8.812, 1.78], [3.777, 1.259, 1.78], [1.259, 5.036, 2.67], [1.259, 7.553, 2.67], [1.259, 0.0, 2.67], [1.259, 2.518, 2.67], [3.777, 5.036, 2.67], [3.777, 7.553, 2.67], [3.777, 0.0, 2.67], [3.777, 2.518, 2.67], [2.518, 2.518, 3.561], [2.518, 5.036, 3.561], [2.518, 7.553, 3.561], [2.518, 0.0, 3.561], [5.036, 2.518, 3.561], [5.036, 5.036, 3.561], [5.036, 7.553, 3.561], [0.0, 0.0, 3.561], [2.513, 6.294, 4.447], [2.518, 1.26, 4.45], [2.518, 3.776, 4.449], [2.518, 8.812, 4.445], [-0.002, 1.258, 4.459], [5.034, 8.813, 4.457], [5.03, 6.294, 4.455], [5.03, 3.779, 4.454], [3.759, 6.292, 5.34], [1.267, 6.295, 5.34], [1.272, 1.257, 5.343], [3.762, 1.257, 5.346], [1.268, 3.776, 5.335], [3.761, 8.811, 5.341], [3.763, 3.771, 5.34], [1.274, 8.811, 5.338], [3.755, 7.551, 6.226], [3.754, 5.031, 6.223], [1.269, 5.034, 6.226], [1.271, 7.554, 6.226], [1.273, 2.52, 6.227], [3.757, 2.518, 6.232], [1.267, -0.004, 6.229], [3.758, -0.005, 6.231], [5.027, 5.039, 7.064], [5.03, 7.555, 7.062], [5.035, 2.518, 7.065], [-0.005, 0.0, 7.068], [2.515, 5.033, 7.17], [2.512, 7.554, 7.169], [2.514, 2.516, 7.174], [2.512, 0.001, 7.173], [5.025, 3.779, 7.915], [5.023, 8.812, 7.917], [5.028, 1.26, 7.914], [5.025, 6.296, 7.917], [2.504, 3.778, 8.098], [2.505, 8.809, 8.1], [2.505, 1.259, 8.1], [2.505, 6.294, 8.099], [3.86, 3.778, 8.907], [1.15, 8.815, 8.905], [1.152, 3.777, 8.909], [3.862, 1.26, 8.902], [3.861, 8.811, 8.907], [1.151, 1.261, 8.905], [3.861, 6.296, 8.908], [1.151, 6.297, 8.909], [0.796, 7.556, 9.719], [4.212, 5.038, 9.718], [0.797, 0.003, 9.715], [4.213, 7.554, 9.722], [4.217, 2.517, 9.714], [0.798, 2.518, 9.717], [4.216, 10.072, 9.712], [0.794, 5.037, 9.716], [1.225, 7.556, 10.723], [3.784, 5.041, 10.724], [3.776, 7.548, 10.724], [3.782, 2.517, 10.716], [1.226, 0.004, 10.72], [3.786, 10.072, 10.716], [1.232, 2.521, 10.721], [1.227, 5.035, 10.718], [2.433, 2.166, 13.107], [2.5, 5.341, 13.571], [2.534, 8.963, 13.572], [3.868, 3.59, 14.295], [3.847, 0.69, 14.264], [3.847, 7.139, 14.259], [1.385, 3.562, 14.673], [1.37, 0.692, 14.589], [1.359, 7.162, 14.51], [5.022, 8.929, 15.271], [5.028, 5.399, 15.335], [4.923, 2.113, 15.697], [2.814, 0.476, 16.436], [2.864, 3.786, 16.477], [2.785, 7.126, 16.369], [1.378, 5.441, 17.302], [1.392, 8.84, 17.256], [1.413, 2.141, 17.418], [3.917, 5.522, 17.697], [3.939, 8.8, 17.57], [3.911, 2.103, 17.866], [0.337, 7.172, 18.586], [0.317, 0.382, 18.637], [0.315, 3.831, 18.68], [2.397, 5.456, 19.524], [2.535, 8.833, 19.462], [2.352, 2.124, 19.626], [3.862, 7.047, 20.384], [3.861, 0.55, 20.437], [3.891, 3.776, 20.478], [1.352, 7.247, 20.794], [1.353, 0.303, 20.837], [1.368, 3.831, 20.934], [4.998, 5.516, 21.799], [4.768, 8.815, 21.637], [5.047, 2.084, 21.818]]}, "structure_relaxed_in_r2scan": {"lattice_angstrom": [[5.035, 0.0, 0.0], [0.0, 10.071, 0.0], [-0.051, -1.248, 38.171]], "species": ["Ge", "Ge", "Ge", "Ni", "Ni", "Ni", "Ni", "Ni", "Ni", "Ge", "Ge", "Ge", "Ge", "Ge", "H", "H", "H", "H", "H", "H", "H", "H", "C", "C", "C", "C", "C", "C", "C", "C", "C", "C", "C", "C", "C", "C", "C", "C", "C", "C", "C", "C", "C", "C", "C", "C", "C", "C", "C", "C", "C", "C", "C", "C", "C", "C", "C", "C", "C", "C", "C", "C", "C", "C", "C", "C", "C", "C", "C", "C", "C", "C", "C", "C", "C", "C", "C", "C", "C", "C", "C", "C", "C", "C", "C", "C", "C", "C", "C", "C", "C", "C", "C", "C", "C", "C", "C", "C", "C", "C", "C", "C", "C", "C", "C", "C", "C", "C", "C", "C", "C", "C", "C", "C", "C", "C", "C", "C", "C", "C", "C", "C", "C", "C", "C", "C", "C", "C", "C", "C", "C", "C", "C", "C", "C", "C", "C", "C", "C", "C", "C", "C", "C", "C", "C", "C", "C", "C", "C", "C", "C", "C", "C", "C", "C", "C", "C", "C", "C", "C", "C", "C", "C", "C", "C", "C", "C", "C", "C", "C", "C", "C", "C", "C", "C", "C", "C", "C", "C", "C", "C", "C", "C", "C", "C", "C", "C", "C", "C", "C", "C", "C", "C", "C", "C", "C", "C", "C", "H", "H", "H", "H", "H", "H", "H", "H", "Ge", "Ge", "Ge", "Ni", "Ni", "Ni", "Ni", "Ni", "Ni", "Ge", "Ge", "Ge", "Ge", "Ge", "Ge", "Ni", "Ni", "Ni", "Ni", "Ni", "Ni", "Ge", "Ge", "Ge", "Ge", "Ge", "Ge", "Ni", "Ni", "Ni", "Ni", "Ni", "Ni", "Ge", "Ge", "Ge"], "cartesian_positions_angstrom": [[3.036, 5.024, -15.423], [2.866, 8.302, -15.407], [2.866, 1.769, -15.355], [1.417, 10.066, -14.945], [1.459, 6.513, -14.51], [1.469, 3.554, -14.421], [3.968, 10.048, -14.158], [4.006, 6.76, -14.062], [4.019, 3.328, -14.029], [0.477, 1.635, -13.339], [0.494, 8.409, -13.361], [0.241, 5.07, -12.887], [2.729, 5.054, -12.702], [2.238, 10.057, -12.575], [1.236, 1.258, -9.838], [3.801, 1.251, -9.846], [1.231, 8.813, -9.833], [3.8, 8.814, -9.836], [3.793, 6.299, -9.834], [1.226, 3.774, -9.841], [1.233, 6.298, -9.838], [3.813, 3.782, -9.841], [4.222, 1.257, -8.835], [0.81, 1.257, -8.832], [0.809, 8.81, -8.825], [4.224, 6.296, -8.828], [4.225, 8.813, -8.827], [0.812, 6.294, -8.828], [0.809, 3.778, -8.829], [4.226, 3.777, -8.829], [3.87, 0.001, -8.023], [3.869, 2.516, -8.025], [1.168, -0.001, -8.019], [1.17, 2.517, -8.022], [1.169, 5.035, -8.021], [3.867, 7.555, -8.02], [1.17, 7.552, -8.017], [3.868, 5.035, -8.023], [2.518, 7.552, -7.214], [2.522, 0.002, -7.214], [2.522, 2.518, -7.213], [2.519, 5.035, -7.215], [5.034, -0.001, -7.027], [5.035, 2.517, -7.029], [5.035, 7.554, -7.028], [5.036, 5.034, -7.032], [2.521, 8.811, -6.286], [2.518, 1.258, -6.284], [2.518, 3.777, -6.286], [2.519, 6.295, -6.288], [5.034, 8.814, -6.176], [5.036, 3.776, -6.181], [5.036, 1.259, -6.177], [5.035, 6.292, -6.176], [3.764, 1.256, -5.339], [1.273, 8.811, -5.34], [1.273, 1.259, -5.34], [1.273, 3.776, -5.34], [3.764, 3.778, -5.341], [1.274, 6.291, -5.338], [3.764, 8.809, -5.337], [3.761, 6.295, -5.336], [3.764, 2.518, -4.454], [1.274, 7.552, -4.452], [1.272, 0.0, -4.452], [1.271, 2.517, -4.452], [3.763, -0.004, -4.451], [1.272, 5.032, -4.45], [3.761, 7.553, -4.448], [3.764, 5.035, -4.451], [2.518, 7.553, -3.561], [2.518, 0.0, -3.561], [2.518, 2.518, -3.561], [2.518, 5.036, -3.561], [0.0, 7.553, -3.561], [0.0, 0.0, -3.561], [0.0, 2.518, -3.561], [5.036, 5.036, -3.561], [2.518, 8.812, -2.67], [2.518, 1.259, -2.67], [2.518, 3.777, -2.67], [2.518, 6.294, -2.67], [0.0, 8.812, -2.67], [0.0, 1.259, -2.67], [5.036, 3.777, -2.67], [5.036, 6.294, -2.67], [3.777, 6.294, -1.78], [3.777, 8.812, -1.78], [3.777, 1.259, -1.78], [3.777, 3.777, -1.78], [1.259, 6.294, -1.78], [1.259, 8.812, -1.78], [1.259, 1.259, -1.78], [1.259, 3.777, -1.78], [3.777, 7.553, -0.89], [3.777, 10.071, -0.89], [3.777, 2.518, -0.89], [3.777, 5.036, -0.89], [1.259, 7.553, -0.89], [1.259, 10.071, -0.89], [1.259, 2.518, -0.89], [1.259, 5.036, -0.89], [0.0, 5.036, 0.0], [0.0, 7.553, 0.0], [0.0, 0.0, 0.0], [0.0, 2.518, 0.0], [2.518, 5.036, 0.0], [2.518, 7.553, 0.0], [2.518, 0.0, 0.0], [2.518, 2.518, 0.0], [0.0, 6.294, 0.89], [0.0, 8.812, 0.89], [0.0, 1.259, 0.89], [5.036, 3.777, 0.89], [2.518, 6.294, 0.89], [2.518, 8.812, 0.89], [2.518, 1.259, 0.89], [2.518, 3.777, 0.89], [1.259, 3.777, 1.78], [1.259, 6.294, 1.78], [1.259, 8.812, 1.78], [1.259, 1.259, 1.78], [3.777, 3.777, 1.78], [3.777, 6.294, 1.78], [3.777, 8.812, 1.78], [3.777, 1.259, 1.78], [1.259, 5.036, 2.67], [1.259, 7.553, 2.67], [1.259, 0.0, 2.67], [1.259, 2.518, 2.67], [3.777, 5.036, 2.67], [3.777, 7.553, 2.67], [3.777, 0.0, 2.67], [3.777, 2.518, 2.67], [2.518, 2.518, 3.561], [2.518, 5.036, 3.561], [2.518, 7.553, 3.561], [2.518, 0.0, 3.561], [5.036, 2.518, 3.561], [5.036, 5.036, 3.561], [5.036, 7.553, 3.561], [0.0, 0.0, 3.561], [2.516, 6.294, 4.447], [2.518, 1.259, 4.445], [2.516, 3.776, 4.448], [2.516, 8.813, 4.446], [-0.001, 1.259, 4.456], [5.035, 8.812, 4.457], [5.034, 6.295, 4.457], [5.036, 3.778, 4.455], [3.761, 6.295, 5.343], [1.272, 6.293, 5.345], [1.274, 1.257, 5.34], [3.76, 1.258, 5.34], [1.273, 3.779, 5.341], [3.76, 8.81, 5.341], [3.762, 3.776, 5.341], [1.274, 8.812, 5.342], [3.76, 7.553, 6.23], [3.761, 5.036, 6.232], [1.272, 5.035, 6.231], [1.271, 7.554, 6.231], [1.272, 2.518, 6.228], [3.761, 2.516, 6.229], [1.272, -0.001, 6.23], [3.76, -0.001, 6.229], [5.036, 5.036, 7.069], [5.032, 7.554, 7.069], [5.034, 2.519, 7.066], [-0.001, -0.0, 7.068], [2.515, 5.033, 7.176], [2.518, 7.554, 7.178], [2.518, 2.518, 7.177], [2.515, 0.0, 7.177], [5.035, 3.777, 7.915], [5.033, 8.813, 7.921], [5.033, 1.258, 7.915], [5.035, 6.296, 7.918], [2.517, 3.777, 8.103], [2.516, 8.813, 8.107], [2.518, 1.258, 8.104], [2.518, 6.293, 8.104], [3.868, 3.777, 8.91], [1.166, 8.812, 8.915], [1.169, 3.781, 8.91], [3.867, 1.257, 8.91], [3.865, 8.813, 8.915], [1.167, 1.262, 8.911], [3.868, 6.297, 8.912], [1.167, 6.294, 8.912], [0.807, 7.552, 9.72], [4.227, 5.038, 9.716], [0.807, 0.002, 9.718], [4.221, 7.554, 9.723], [4.224, 2.516, 9.713], [0.807, 2.523, 9.714], [4.222, 10.072, 9.723], [0.811, 5.037, 9.721], [1.232, 7.552, 10.73], [3.805, 5.037, 10.725], [3.798, 7.558, 10.733], [3.807, 2.515, 10.724], [1.227, 0.005, 10.73], [3.8, 10.073, 10.733], [1.237, 2.52, 10.722], [1.232, 5.036, 10.733], [2.343, 2.135, 13.216], [2.448, 5.273, 13.678], [2.462, 9.002, 13.695], [3.847, 3.538, 14.412], [3.841, 0.704, 14.395], [3.82, 7.125, 14.329], [1.391, 3.51, 14.888], [1.382, 0.725, 14.834], [1.349, 7.136, 14.584], [4.988, 8.905, 15.343], [4.982, 5.386, 15.418], [4.858, 2.11, 15.879], [2.88, 0.443, 16.608], [2.908, 3.799, 16.641], [2.783, 7.102, 16.422], [1.362, 5.432, 17.351], [1.377, 8.826, 17.288], [1.419, 2.127, 17.495], [3.903, 5.578, 17.853], [3.929, 8.7, 17.705], [3.912, 2.108, 18.068], [0.424, 7.16, 18.683], [0.34, 0.348, 18.713], [0.342, 3.843, 18.767], [2.37, 5.451, 19.644], [2.524, 8.832, 19.555], [2.288, 2.095, 19.74], [3.887, 7.036, 20.412], [3.877, 0.576, 20.486], [3.883, 3.727, 20.524], [1.368, 7.259, 20.918], [1.362, 0.269, 20.96], [1.366, 3.817, 21.041], [4.967, 5.49, 21.86], [4.725, 8.815, 21.702], [5.03, 2.074, 21.913]]}}], "notes_on_the_results": {"notes": ["at hole barriers under 0.59 eV the Fermi level is inside r²SCAN's own valence band, whose holes may hold the barrier up", "the search could add or remove atoms at the chemical potentials given, as if from a reservoir, and the interface energy includes what that gained; had the two crystals been their only source, with pure elements left over, the same cells would give 1.75 J/m², or less if those elements reacted in turn"]}, "run_times": ["structure search with the learned potential PET-MAD (242 atoms): 1,947 s on 16 vCPUs (AMD EPYC).", "r²SCAN relaxation in our DFT code (242 atoms): 1,082 s on 16 vCPUs (AMD EPYC).", "r²SCAN single point in our DFT code (242 atoms): 1,059 s on 16 vCPUs (AMD EPYC)."]}